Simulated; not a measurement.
{"formula": "HgGeTe", "space_group": "P3m1", "property": "Seebeck coefficient against doping and temperature", "of": {"carriers": "holes"}, "method": {"name": "Boltzmann equation at a constant relaxation time, on HSE06's bands with spin–orbit coupling, as our own script fitted them to its levels and r²SCAN's", "program": "The DFT code and BoltzTraP2 26.3.1", "known_error": "In our tests on five undoped semimetals at 300 K, it had the wrong sign in two, and missed the measured coefficients by 8 to 79 μV/K, while it gave another, Fe₂VAl, a false gap of about 1 eV. In later tests with the DFT code on ScAs and WSi₂, whose bands overlap by over 1 eV, it had the right signs, and missed their small coefficients by up to 7 μV/K. Our only test on a doped crystal whose bands overlap by over 0.1 eV in r²SCAN was Cu₃SbSe₄, which is really a semiconductor, and there it missed measured coefficients by up to 370 μV/K."}, "notes": ["Each mass is that of one parabolic band with as many holes and the same conductivity or Seebeck coefficient. Those are of the holes alone, and count the undoped crystal's own among them.", "The values without an axis are for grains of all orientations side by side.", "While one sign of carrier conducts, the coefficient depends on how the relaxation time changes with energy, and not on its length. The second set of values has scattering in proportion to the density of states, which in doped crystals missed measurements by more, nearly always falling short, and sometimes had the wrong sign. Among undoped semimetals it had the measured sign in CoSi, NbP, NbAs, TaAs and ScAs, but on r²SCAN's bands not in Fe₂VAl.", "Doping only moves the Fermi level in the static crystal's bands, which is crude at 10²¹ per cm³. Phonon drag and polarons are left out, and whether the crystal can be so doped or so heated isn't calculated."], "caution": "Some of these results are doubtful; see the notes after them.", "values": {"net_doping_per_cm3": [1e+18, 1e+19, 1e+20, 1e+21], "seebeck_coefficient_microvolt_per_K": {"300 K": [-6, -6, -6, -5], "600 K": [-10, -10, -10, -9], "900 K": [-14, -14, -14, -11]}, "seebeck_coefficient_with_scattering_by_density_of_states_microvolt_per_K": {"300 K": [-5, -5, -5, -2], "600 K": [-8, -8, -8, -6], "900 K": [-11, -11, -11, -10]}, "seebeck_coefficient_by_axis_microvolt_per_K": {"a": {"300 K": [-1, -1, -1, 0], "600 K": [-2, -2, -2, 0], "900 K": [-2, -2, -2, 1]}, "c": {"300 K": [-12, -12, -12, -12], "600 K": [-23, -23, -23, -24], "900 K": [-32, -32, -32, -33]}}, "conductivity_over_relaxation_time_1e18_per_ohm_m_s": {"300 K": [310, 310, 310, 280], "600 K": [310, 310, 310, 290], "900 K": [310, 310, 310, 290]}, "conductivity_over_relaxation_time_by_axis_1e18_per_ohm_m_s": {"a": {"300 K": [280, 280, 280, 280], "600 K": [280, 280, 280, 280], "900 K": [280, 280, 280, 280]}, "c": {"300 K": [370, 370, 360, 300], "600 K": [370, 370, 360, 300], "900 K": [370, 370, 360, 310]}}, "undoped_seebeck_coefficient_microvolt_per_K": {"300 K": -6, "600 K": -10, "900 K": -14}, "undoped_seebeck_coefficient_with_scattering_by_density_of_states_microvolt_per_K": {"300 K": -5, "600 K": -8, "900 K": -11}, "undoped_seebeck_coefficient_by_axis_microvolt_per_K": {"a": {"300 K": -1, "600 K": -2, "900 K": -2}, "c": {"300 K": -12, "600 K": -23, "900 K": -32}}, "undoped_conductivity_over_relaxation_time_1e18_per_ohm_m_s": {"300 K": 310, "600 K": 310, "900 K": 310}, "undoped_conductivity_over_relaxation_time_by_axis_1e18_per_ohm_m_s": {"a": {"300 K": 280, "600 K": 280, "900 K": 280}, "c": {"300 K": 370, "600 K": 370, "900 K": 370}}, "undoped_carriers_of_each_sign_per_cm3": {"300 K": 1.4e+21, "600 K": 1.4e+21, "900 K": 1.5e+21}, "fermi_level_below_the_valence_band_top_eV": {"300 K": [0.68, 0.68, 0.69, 0.8], "600 K": [0.68, 0.68, 0.69, 0.8], "900 K": [0.68, 0.68, 0.69, 0.8]}, "conductivity_mass_in_electron_masses": {"300 K": [0.35, 0.35, 0.35, 0.37], "600 K": [0.36, 0.36, 0.36, 0.38], "900 K": [0.36, 0.36, 0.36, 0.38]}, "seebeck_mass_in_electron_masses": {"300 K": [0.69, 0.69, 0.69, 0.67], "600 K": [0.7, 0.7, 0.7, 0.69], "900 K": [0.71, 0.71, 0.71, 0.71]}, "overlap_of_these_bands_eV": 1.29}, "structure": {"cell": {"a": 4.114, "c": 5.531}, "sites": [["Hg", "1a", 0, 0, 0], ["Ge", "1b", "1/3", "2/3", 0.316], ["Te", "1c", "2/3", "1/3", 0.5908]], "relaxed_in": "r²SCAN+rVV10", "starting_structure": "a calculated one from the Alexandria database"}, "ground_state": {"method": "r²SCAN+rVV10", "program": "dft", "energy_above_hull_meV_per_atom": 131, "magnetic_order": "none"}, "notes_on_the_results": {"notes": ["The bands are r²SCAN's, corrected by a fit to HSE06's own levels at 63 k-points. Near the edges the fit misses a point that is left out of it by about 3 meV, on average.", "The bands have an overlap of 1.29 eV, against an overlap of 1.16 eV in r²SCAN with spin–orbit coupling. A narrow gap or an overlap can change much with the method, and these results with it.", "Within 0.3 eV of their top, the valence bands have maxima at a point near k = (0.04, 0.05, 0.01) (one valley, in one spin–orbit branch). Here k is in the reciprocal axes of the conventional cell. Valleys with a barrier of under 15 meV between them count as one. Where the coupling parts the spins, a valley that is named for a point may lie beside it.", "BoltzTraP2 interpolated the bands from 764 k-points that symmetry leaves distinct, and misses further points in and around the overlap by about 11 meV.", "If the real crystal has a gap, even HSE06 may leave it too narrow or closed, since the structure was relaxed without one, which can move the bonds that set it.", "The undoped crystal's own electrons and holes change the coefficient by 10 μV/K or more up to 10²¹ per cm³ at 300 K, up to 10²¹ at 600 K and up to 10²¹ at 900 K, and the second set's often at heavier doping and lower temperature too. Those values, of which some even have their sign reversed, hang on the overlap, and on giving electrons and holes the same relaxation time.", "The undoped values hang on the overlap, and the coefficient above all on the assumption that electrons and holes have the same relaxation time.", "No doping that was calculated gives the coefficient the carriers' own sign, so they have no power factor."]}, "run_times": {"this_property": ["r²SCAN single point, 2 runs (3 atoms): 5 s (144 k-points) and 30 s (3,072 k-points) on 4 vCPUs (AMD EPYC).", "r²SCAN single point with band energies (3 atoms, 700 k-points, bands at 304 k-points): 19 s on 4 vCPUs (AMD EPYC).", "r²SCAN+SOC single point with band energies, 6 runs (3 atoms, 800 k-points): from 6 s (bands at 62 k-points) to 17 s (bands at 133 k-points) on 16 vCPUs, summing to 66 s.", "r²SCAN+SOC single point with band energies, 2 runs (3 atoms, 800 k-points): 25 s (bands at 23 k-points) and 39 s (bands at 17 k-points) on 4 vCPUs (Intel Xeon).", "Gaussian-process model of a hybrid's correction to the bands, 3 runs: 2 s each on 4 vCPUs (AMD EPYC), summing to 6 s.", "HSE06+SOC single point with band energies, 2 runs (3 atoms, 100 k-points, light settings): 46 s (bands at 20 k-points) and 52 s (bands at 26 k-points) on 16 vCPUs (AMD EPYC).", "BoltzTraP2, band interpolation and Boltzmann transport (3 atoms, 12 bands, 764 irreducible k-points): 70 s on 4 vCPUs (AMD EPYC).", "BoltzTraP2, band interpolation and search for valleys (3 atoms, 12 bands, 764 irreducible k-points): 56 s on 4 vCPUs (AMD EPYC).", "Together these used 60 vCPU-minutes."]}}